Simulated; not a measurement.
{"formula": "Zr2TeSe3", "space_group": "C2/m", "property": "band gap under pressure", "method": {"name": "r²SCAN+rVV10, from cells of slightly less and more volume with the shape and atoms relaxed, at 0 K", "program": "dft", "known_error": "In our tests of r²SCAN on nine mostly stiff crystals without moments, the gap's dE/d ln V was on average 1.0 eV from the measured one and its dE/dP 7 meV per GPa, though a soft crystal's error per GPa can be many times that."}, "notes": ["Its molecules, chains or layers are only weakly bound to one another, so the modulus, and any slope per GPa, is rough."], "caution": "Some of these results are doubtful; see the notes after them.", "structure": {"cell": {"a": 14.427, "b": 3.84, "c": 13.296, "beta": 117.56}, "sites": [["Zr", "4i", 0.2463, 0, 0.1213], ["Zr", "4i", 0.2526, 0, 0.6242], ["Te", "4i", 0.1077, 0, 0.7196], ["Se", "4i", 0.1287, 0, 0.23], ["Se", "4i", 0.3715, 0, 0.0186], ["Se", "4i", 0.3705, 0, 0.5177]], "relaxed_in": "r²SCAN+rVV10", "starting_structure": "a calculated one from the Alexandria database"}, "values": {"gap_slope_with_pressure_meV_per_GPa": -89.8, "gap_slope_with_log_volume_eV": 2.25, "least_direct_gap_slope_with_log_volume_eV": 1.89, "hydrostatic_bulk_modulus_GPa": 25.0}, "ground_state": {"method": "r²SCAN+rVV10", "program": "dft", "energy_above_hull_meV_per_atom": 6, "band_gap_eV": 0.1, "band_gap_with_spin_orbit_eV": 0.0, "magnetic_order": "none"}, "notes_on_the_results": {"notes": ["With 1% less and more volume (steps of 0.01 in ln V), and the shape and atoms relaxed, the pressure changes by +0.26 and −0.24 GPa, which is a bulk modulus of 25.0 GPa. Each 1% of volume changes a by 0.56%, b by 0.16% and c by 0.15%, and the angles too.", "The r²SCAN+rVV10 gap changes by −22 meV when squeezed and by +22 meV when stretched, so dE/d ln V is 2.25 eV and dE/dP is −89.8 meV per GPa.", "The least direct gap changes by −19 meV when squeezed and by +19 meV when stretched, so its dE/d ln V is 1.89 eV and its dE/dP is −75.5 meV per GPa.", "Spin–orbit coupling closes the gap in r²SCAN+rVV10, so these values, which leave it out, may be far off.", "The remaining notes are on the crystal's structure and ground state.", "In r²SCAN+rVV10, a gap as narrow as this crystal's is often half the real one, or less.", "Spin–orbit coupling takes the ground state's density of states at the Fermi level from 0.00 to 0.03 per eV per atom."]}, "run_times": {"this_property": ["r²SCAN+rVV10 relaxation in a fixed cell, 9 runs (12 atoms, 135 k-points): from 7 s (1 step) to 27 s (5 steps) on 16 vCPUs, summing to 2.3 min.", "r²SCAN+rVV10 single point with band energies, 3 runs (12 atoms, 80 k-points, bands at 132 k-points): 10 to 20 s each on 16 vCPUs, summing to 42 s.", "Together these used 47 vCPU-minutes."]}}